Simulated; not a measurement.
{"formula": "LaHf2Zn9", "space_group": "R-3m", "property": "orbital make-up of the electronic states", "method": {"name": "r²SCAN, with Löwdin's projections of the states", "program": "our DFT code", "known_error": "In our tests on 61 crystals, our DFT code and VASP agreed within 0.05 eV on a centre and 1 point on a share nine times in ten, but another choice of orbitals often changes a share by 10 to 60% of itself, and typically moves a centre by 0.1 eV, or by 0.3 for an early metal's d and 0.7 for a metal's p."}, "notes": ["Our DFT code projects the states on free atoms' orbitals, made orthogonal by Löwdin's method, and our own script averages over energy, so counts and shares are approximate.", "A shell's centre is the mean energy of the middle 80% of its filled states, over all its element's atoms, and its marks are the means around their 10% and 90% points. Its count includes its share of the bonds, so a formally empty shell has one too.", "In our tests against measurement (in arXiv:1505.05245 and arXiv:2007.11150), r²SCAN put the d states of Zn and Cd 1.6 to 3.2 eV too high.", "Energies are from the Fermi level, and states are counted down to −12 eV, or −17 for La 5d, Hf 5d and Zn 3d. A shell may have gaps between its marks, so its centre is a mean and needn't be a level. Weight in a distant band can pull a mark far out, and the centre too.", "Densities of states are of both spins, and are converged to about 5%, except beside narrow peaks and in dips. Those at the Fermi level are averaged over about 0.1 eV, so beside a steep edge they take in its tail.", "The rest of the states lies in shells that aren't named, such as most elements' outer s, or in no orbital, as between the atoms. Most metals' empty p shells aren't projected on, so their neighbours' counts and shares take in part of that weight.", "The d shell of La is wide enough to take in part of the neighbours' states, so its weight in the filled states and at the Fermi level can be too high.", "The f shell of La is empty in the free atom, so its count is mixed in from other states, and its weight in the filled states and at the Fermi level depends much on the projection.", "These states are calculated without spin–orbit coupling, which would split Hf 5d.", "The remaining notes are on the crystal's structure and ground state.", "r²SCAN can give a metal moments that are too large, or that the real one lacks, and can choose the wrong order."], "values": {"filled_shells": {"La 5d": {"electrons_per_atom": 3.3, "centre_eV": -2.31, "lower_mark_eV": -6.8, "upper_mark_eV": -0.4}, "La 4f": {"electrons_per_atom": 0.2, "centre_eV": -1.49, "lower_mark_eV": -5.8, "upper_mark_eV": -0.2}, "Hf 5d": {"electrons_per_atom": 3.6, "centre_eV": -1.72, "lower_mark_eV": -5.8, "upper_mark_eV": -0.3}, "Zn 3d": {"electrons_per_atom": 9.9, "centre_eV": -7.5, "lower_mark_eV": -8.1, "upper_mark_eV": -7.0}}, "states_at_the_fermi_level_per_eV_per_atom": 0.48, "mean_states_per_eV_per_atom_in_ranges_from_the_fermi_level": {"−1.5 to 0 eV": 0.54, "−0.3 to 0 eV": 0.48, "0 to 0.3 eV": 0.47, "0 to 1.5 eV": 0.33}, "shares_at_the_fermi_level_percent": {"Hf 5d": 47, "La 5d": 15, "Zn 3d": 2, "La 4f": 2, "the rest": 34}, "states_at_the_fermi_level_per_eV_per_atom_of_its_element": {"La 5d": 0.89, "La 4f": 0.099, "Hf 5d": 1.37, "Zn 3d": 0.013}}, "structure": {"cell": {"a": 5.265, "c": 25.238}, "sites": [["La", "3a", 0, 0, 0], ["Hf", "6c", 0, 0, 0.1455], ["Zn", "3b", 0, 0, 0.5], ["Zn", "6c", 0, 0, 0.3356], ["Zn", "18h", 0.1628, 0.8372, 0.2468]], "relaxed_in": "r²SCAN", "starting_structure": "a calculated one from the Alexandria database"}, "ground_state": {"method": "r²SCAN", "program": "our DFT code", "energy_above_hull_meV_per_atom": 10, "magnetic_order": "ferromagnetic"}, "notes_on_the_results": {"notes": ["Within 1.5 eV of the Fermi level the density of states, per eV and atom and averaged over about 0.1 eV, is highest (0.69) at −0.60 eV. It stays above half of that from −2.12 to +0.68 eV, which reaches beyond those 1.5 eV. Within 1.5 eV of the Fermi level it is lowest (0.19) at +1.00 eV."]}, "run_times": {"this_property": ["Our DFT code, r²SCAN single point with density of states (12 atoms, 8×8×8 k-mesh, 15×15×15 k-mesh for the density of states, spin-polarised): 1.8 min on 16 vCPUs (AMD EPYC)."]}}